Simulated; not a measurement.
{"formula": "Bi2TeSe2", "space_group": "R-3m", "property": "doping limits", "method": {"name": "r²SCAN+rVV10 supercells of the charged native defects, at one k-point, corrected for their size, and set against HSE06's band edges", "program": "VASP 6.6.1, with our DFT code for the band edges and the permittivity, and pydefect 0.10.1 for the correction", "known_error": "Where two crystals' limits differed by 0.75 eV or more, the one with the lower value had reached the higher measured carrier density in 26 of 26 p-type pairs, mostly against three oxides, and 36 of 47 n-type ones, and in wide gaps the limits can be too hopeful by 0.7 eV or more."}, "notes": ["The limits are from vacancies of Bi, Te and Se; interstitial Bi, Te and Se; the antisites Se on Bi, Te on Bi, Bi on Se and Bi on Te. Net charges are in brackets, with any spin. With its electrons paired, each is taken at its usual charges. Unpaired electrons are tried where one of those states has a level for them. A listed state needn't be the defect's stable one anywhere in the gap, and at a high charge may include carriers that the host traps beside it. The supercell has 50 atoms, and its images lie 11.2 Å apart. There, at one mean-value k-point, away from Γ, VASP relaxed 28 defect structures with PBEsol, and then, with r²SCAN+rVV10, each defect's best at each charge that it held. A relaxation stops, often at its first step in the second functional, once it is predicted to gain under 4 meV more in the first or 8 meV in the second, and that gain is counted. One that runs out of steps may have up to 50 meV left. The size correction (after Kumagai and Oba) uses a static permittivity of 16 to 104 by axis.", "A limit is the Fermi level at which the first of these native defects costs nothing, and says nothing of whether a dopant dissolves or is shallow.", "The remaining notes are on the crystal's structure and ground state.", "The ground state's two gaps alone don't show whether spin–orbit coupling has inverted the bands.", "Without spin–orbit coupling, the gap in r²SCAN+rVV10 of a compound of Pb, Bi or Po can be far wider than the real one, as it is in PbTe and Bi₂Te₃.", "With spin–orbit coupling a gap in r²SCAN+rVV10 is usually too narrow, unless the bands are inverted, so it needn't be nearer the real one than the gap without."], "caution": "The crystal's structure or ground state is in some doubt; see the notes after the results.", "values": {"host_band_gap_eV": 1.19, "p_type_limit_above_valence_band_eV": 0.16, "n_type_limit_below_conduction_band_eV": 0.12, "growth_for_these_limits": "the best for each doping"}, "structure": {"cell": {"a": 4.236, "c": 29.873}, "sites": [["Bi", "6c", 0, 0, 0.4043], ["Te", "3a", 0, 0, 0], ["Se", "6c", 0, 0, 0.2122]], "relaxed_in": "r²SCAN+rVV10", "starting_structure": "a calculated one from the Materials Project"}, "ground_state": {"method": "r²SCAN+rVV10", "program": "our DFT code", "energy_above_hull_meV_per_atom": 41, "magnetic_order": "none"}, "notes_on_the_results": {"notes": ["Aligned by the mean electrostatic potential, HSE06's valence-band top lies 0.18 eV below r²SCAN+rVV10's, and its conduction-band bottom 0.03 eV above r²SCAN+rVV10's, whose gap is 0.98 eV with the supercell's settings. These values leave out spin–orbit coupling, which narrows the ground state's gap by 0.92 eV. The chemical potentials are bounded by the crystal's competing phases, calculated in our DFT code with r²SCAN+rVV10 at 0 K. Any lower form of its own formula is ignored. These energies put the crystal 41 meV per atom above its competing phases of other formulas, so it is taken as level with them, which narrows the chemical potentials' range or fixes them.", "p-type limit: 0.16 eV, counted from the valence-band top into the gap. With the Fermi level there, interstitial Bi (3+) costs nothing. By HSE06's edges that is too near the edge to tell whether p-type doping is hindered. This is with chemical potentials, counted from the elements at 0 K, of −0.74 eV for Bi, 0.00 eV for Te and −0.24 eV for Se, in equilibrium with elemental Te, solid Bi₂Se₃ from the Materials Project and solid Bi₂Te₂Se from the Materials Project.", "In that growth, with the Fermi level at the valence-band top, the formation energies, in the order in which the donors would pin it, are −0.49 eV for interstitial Bi (3+), −0.04 eV for Te on Bi (+), −0.03 eV for the Se vacancy (2+), 0.38 eV for the Te vacancy (2+), 0.73 eV for interstitial Bi (2+, spin 1/2), 2.13 eV for interstitial Bi (5+), 2.15 eV for interstitial Bi (4+, spin 1/2) and 0.96 eV for Se on Bi (+). Where a defect costs more at a greater charge, by these energies it never takes that charge with the Fermi level in the gap. Interstitial Bi (3+) has 6 Se at 2.87 Å and 2 Bi at 3.43 Å.", "n-type limit: 0.12 eV, counted from the conduction-band bottom into the gap. With the Fermi level there, the Bi vacancy (3−) and Bi on Se (−) cost nothing. By HSE06's edges that is too near the edge to tell whether n-type doping is hindered. This is with chemical potentials, counted from the elements at 0 K, of −0.05 eV for Bi, −0.46 eV for Te and −0.70 eV for Se, in equilibrium with solid Bi₂Se₃ from the Materials Project and solid Bi₂Te₂Se from the Materials Project.", "In that growth, with the Fermi level at the conduction-band bottom, the formation energies, in the order in which the acceptors would pin it, are −0.35 eV for the Bi vacancy (3−), −0.12 eV for Bi on Se (−), 0.20 eV for the Se vacancy (3−, spin 1/2), 0.91 eV for the Te vacancy (3−, spin 1/2), 0.33 eV for Bi on Te (−), 0.69 eV for the Te vacancy (2−), 0.83 eV for the Se vacancy (2−), 1.92 eV for interstitial Se (2−), 1.10 eV for the Se vacancy (−, spin 1/2), 2.25 eV for interstitial Te (2−), 1.28 eV for the Te vacancy (−, spin 1/2), 2.17 eV for interstitial Se (−, spin 1/2) and 2.55 eV for interstitial Te (−, spin 1/2). Where a defect costs more at a greater charge, by these energies it never takes that charge with the Fermi level in the gap. Around the Bi vacancy (3−), its 3 nearest Se (at first 2.87 Å away) move about 0.05 Å outwards, and its 3 nearest Te (at first 3.24 Å away) move about 0.05 Å inwards.", "A hole or an electron in a wide orbital that is made of a band's own states is taken to move with that band's edge from r²SCAN to HSE06. The formation energies above include that change, which is 0.36 eV for interstitial Bi (5+), 0.18 eV for interstitial Bi (4+, spin 1/2), 0.03 eV for interstitial Bi (2+, spin 1/2), 0.03 eV for the Se vacancy (−, spin 1/2), 0.03 eV for the Te vacancy (3−, spin 1/2) and 0.03 eV for interstitial Te (−, spin 1/2).", "The remaining notes are on the crystal's structure and ground state.", "Another structure of this formula, one from the Materials Project in space group R3m, lies 40 meV per atom below the crystal."]}, "run_times": {"this_property": ["Our DFT code, r²SCAN single point, 2 runs (5 atoms): 6 s (81 k-points) and 6 s (338 k-points) on 4 vCPUs (Intel Xeon).", "Our DFT code, r²SCAN single point with band energies, 4 runs (5 atoms): from 5 s (121 k-points, bands at 4 k-points) to 8 s (81 k-points, bands at 59 k-points) on 4 vCPUs, summing to 26 s.", "Our DFT code, HSE06 single point with band energies (5 atoms, 100 k-points, bands at 7 k-points): 65 s on 16 vCPUs (AMD EPYC).", "Our DFT code, r²SCAN DFPT Γ-point phonons, permittivity and Born charges with their ground state (5 atoms, 200 k-points, 1,350-point k-mesh for the density and further k-points of its own for the field's response): 44 s on 16 vCPUs (AMD EPYC).", "pydefect, finite-size charge corrections, 50 runs: 2 to 3 s each on 4 vCPUs, summing to 2.0 min.", "Its runs, timed or not, include those on the perfect crystal, and any on an element, but not those behind its hull of competing phases."]}}